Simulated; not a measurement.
{"material": "amorphous Ge₃₁Si₁₃In₁₂Se₄₄", "nominal_atomic_percent": {"Ge": 31.0, "In": 12.0, "Se": 44.0, "Si": 13.0}, "how_its_cells_were_made": "A learned potential (a NEP) cooled 6 melts of about 100 atoms (starting temperature 1200 K) at 0.7 K/ps, under 0.3 GPa, and another, PET-MAD, annealed them. VASP, in r²SCAN+rVV10 without spin, then relaxed each glass's atoms and volume at 0 K. The melts were cooled under a load, which was chosen to bring six trial glasses near their measured densities. So fast a quench leaves more disorder than a real glass has, and the composition may really crystallise or unmix.", "cell": "Number 6 of 6. One cell's values scatter about the glass's.", "atoms_in_the_cell": {"Ge": 31, "In": 12, "Se": 44, "Si": 13}, "structure": {"method": "A learned potential's quench, last relaxed in r²SCAN+rVV10 by our DFT code.", "cubic_cell_side_angstrom": 13.835, "positions_angstrom": {"Ge": [[8.77, 13.68, 5.56], [5.36, 12.04, 6.49], [3.08, 6.05, 8.43], [7.98, 3.54, 13.1], [9.9, 7.17, 1.14], [0.53, 0.31, 0.6], [10.58, 8.19, 9.31], [9.06, 11.55, 6.81], [6.42, 10.62, 10.14], [7.11, 12.04, 8.23], [6.05, 6.37, 10.49], [8.19, 9.41, 5.91], [9.09, 1.4, 7.57], [5.1, 7.53, 5.43], [5.78, 9.89, 5.26], [2.32, 9.55, 7.42], [10.23, 3.21, 11.65], [3.35, 11.78, 7.89], [7.89, 0.33, 11.3], [12.39, 3.46, 12.98], [10.36, 0.68, 11.52], [8.82, 2.61, 1.4], [8.45, 7.85, 7.87], [12.45, 1.83, 1.01], [6.3, 8.36, 9.05], [13.1, 5.78, 13.38], [10.89, 11.75, 8.49], [13.31, 11.42, 8.99], [6.94, 12.0, 12.18], [7.06, 13.76, 3.63], [10.7, 0.3, 9.08]], "In": [[12.15, 7.42, 11.41], [2.53, 10.87, 2.26], [5.11, 0.93, 1.52], [0.26, 5.44, 8.67], [10.76, 11.93, 12.59], [6.73, 9.55, 1.24], [9.65, 4.87, 4.36], [1.96, 1.38, 12.42], [12.01, 10.97, 5.18], [12.81, 9.15, 2.55], [12.52, 1.3, 5.58], [3.02, 12.64, 11.93]], "Se": [[13.51, 12.39, 11.21], [12.97, 2.78, 3.21], [10.35, 0.73, 1.12], [13.11, 12.13, 0.92], [6.38, 5.05, 0.34], [7.09, 0.59, 8.91], [2.1, 10.26, 13.07], [13.28, 6.16, 1.97], [5.18, 0.24, 5.28], [0.48, 13.01, 5.57], [10.22, 4.58, 1.81], [4.44, 4.16, 3.52], [9.95, 10.44, 10.28], [3.86, 5.59, 10.66], [8.99, 7.26, 12.68], [8.39, 11.27, 0.09], [4.33, 4.29, 7.21], [10.95, 7.22, 4.53], [7.83, 7.5, 2.58], [0.14, 2.8, 11.27], [12.07, 9.42, 13.26], [11.42, 3.83, 6.07], [1.47, 5.92, 5.11], [5.33, 8.46, 13.2], [12.27, 8.35, 7.48], [12.88, 1.27, 8.29], [3.5, 2.98, 0.16], [3.95, 10.89, 10.1], [7.34, 5.01, 5.52], [11.16, 4.32, 9.62], [7.15, 4.54, 9.37], [7.78, 2.43, 3.51], [2.47, 0.1, 8.55], [0.79, 8.0, 10.46], [10.88, 13.58, 4.42], [10.11, 10.39, 2.71], [5.06, 12.35, 13.59], [6.39, 1.88, 12.31], [1.63, 6.07, 13.06], [1.84, 2.36, 5.51], [5.55, 10.93, 3.08], [1.62, 9.56, 5.11], [3.0, 7.78, 2.22], [1.94, 0.24, 2.57]], "Si": [[0.25, 9.18, 8.64], [3.08, 4.29, 5.37], [1.68, 6.03, 1.49], [13.82, 10.86, 12.96], [6.76, 6.76, 12.74], [2.87, 7.7, 4.55], [2.65, 3.93, 2.07], [9.86, 3.78, 7.8], [1.38, 2.35, 3.28], [0.43, 13.27, 7.81], [8.24, 5.44, 7.55], [9.33, 8.71, 3.95], [4.29, 8.03, 7.64]]}}, "density": {"method": "The volume that VASP's r²SCAN+rVV10 gave after the learned potential's quench.", "known_error": "It was about 4% under the measured density in 32 chalcogenide glasses and films.", "g_per_cm3": 4.68}, "thermal_conductivity": {"method": "Calculated by the harmonic theory of Allen and Feldman, in r²SCAN+rVV10 without spin, by our plane-wave PAW DFT code. That relaxed the cell's atoms again at its volume, to 0.003 eV/Å, and found its force constants by perturbation theory, at 300 eV and Γ. They were interpolated to 4×4×4 wavevectors, with the long-ranged forces of the Born charges. A mode's diffusivity sums its couplings to the others by the heat flux, and we gave that sum's delta function a Gaussian's standard deviation of 0.44 meV, which is four spacings of the lower half of the modes. The modes have Bose–Einstein statistics, and the structure is frozen at every temperature. Anharmonicity, the long free paths of sound waves, any electrons' heat and a film's interfaces are left out.", "known_error": "It usually reads low, and it failed its check on changes. For about 35 chalcogenide glasses and films at room temperature, it gave a median of about 0.75 of the measured value, and 0.6 to 1.15 for eight in ten. Most bulk selenides read about 0.7, as did Ge₂Sb₂Te₅, the best-measured film, while one laboratory's films and two Te-rich glasses mostly read high. It followed the changes among bulk Ge–Ga–Se glasses, but among like tellurides it did worse than assuming none. Other temperatures are unchecked, and many such glasses soften or crystallise below 600 K.", "at_300_k_w_per_m_k": 0.206, "along_x_y_and_z_at_300_k_w_per_m_k": [0.177, 0.211, 0.23], "by_temperature_w_per_m_k": {"100 K": 0.181, "150 K": 0.195, "200 K": 0.201, "250 K": 0.204, "300 K": 0.206, "400 K": 0.208, "500 K": 0.209, "600 K": 0.209}}, "dielectric_response": {"method": "Perturbation theory in r²SCAN+rVV10 by our DFT code, on one shifted k-point, with the ions' part from the harmonic modes at Γ. One soft mode can dominate that part in a cell.", "known_error": "These weren't checked against measurements, and defect levels in a quenched cell's gap can inflate them. In 99 chalcogenide cells the electronic constant was a median 6% above that of a method in VASP, and the static one 9%. In this cell, the program warned that the k-points may be too few for this response.", "electronic_dielectric_constant": 12.1, "static_dielectric_constant": 21.3, "mean_born_charges_e": {"Ge": 1.0, "In": 2.69, "Se": -1.98, "Si": 1.82}}, "run_times": ["r²SCAN+rVV10 relaxation, perturbation theory with a field and Allen–Feldman sums in our DFT code (100 atoms): 830 s on 16 vCPUs (AMD EPYC)."]}